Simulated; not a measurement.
{"formula": "Sr2GaIrO6", "space_group": "P2_1/c", "property": "Bader charges", "method": {"name": "r²SCAN, with Bader's analysis of the density", "program": "our DFT code", "known_error": "In our tests on over 100 crystals, our DFT code's and VASP's mean charges of an element differed by 0.01 e in the median, and by about 0.3 e at most, in perchlorates, where our DFT code's match a calculation with all the electrons."}, "notes": ["Sites are numbered by element in the order of the structure's list, and are given only where an element's atoms differ by 0.05 e or more.", "A Bader charge is not an oxidation state: in a salt it's usually smaller, and in an alloy it also counts how the atoms share the space.", "Our own script averages the atoms' charges, and gives any maximum of the density on a bond between two like atoms of a non-metal or metalloid to those atoms.", "The values leave out spin–orbit coupling.", "The remaining notes are on the crystal's structure and ground state.", "The crystal's structure is within 0.1 Å of space group C2/m.", "The ground state's band edges weren't searched for again with spin–orbit coupling, so its gap with that may be too wide. The ground state's two gaps alone don't show whether spin–orbit coupling has inverted the bands.", "The magnetic orders were compared without spin–orbit coupling, which is strong on Ir, and can change which is lowest.", "r²SCAN can choose the wrong magnetic order, or give one to a crystal that really has none."], "caution": "The crystal's structure or ground state is in some doubt; see the notes after the results.", "values": {"mean_charges_e": {"Sr": 1.63, "Ga": 2.06, "Ir": 2.02, "O": -1.22}, "charges_of_unlike_sites_e": {"O1": -1.24, "O2": -1.19, "O3": -1.24}, "mean_basin_volumes_Å3": {"Sr": 15.3, "Ga": 6.7, "Ir": 10.9, "O": 11.9}}, "structure": {"cell": {"a": 5.562, "b": 5.5, "c": 9.588, "beta": 125.4}, "sites": [["Sr", "4e", 0.2511, -0.0002, 0.7498], ["Ga", "2a", 0, 0, 0], ["Ir", "2d", 0.5, 0, 0.5], ["O", "4e", 0.1963, 0.002, 0.2475], ["O", "4e", 0.2799, 0.7455, 0.0241], ["O", "4e", 0.278, 0.247, 0.0297]], "relaxed_in": "r²SCAN", "starting_structure": "a calculated one from the Alexandria database"}, "ground_state": {"method": "r²SCAN", "program": "our DFT code", "energy_above_hull_meV_per_atom": 16, "magnetic_order": "antiferromagnetic"}, "notes_on_the_results": {"notes": ["The remaining notes are on the crystal's structure and ground state.", "In its magnetic order, a distortion strains the crystal by up to 0.2% and shifts atoms by up to 0.04 Å, which is averaged out in the structure that is given.", "Without a U, the gap in r²SCAN of a compound with moments on an open d shell can be several times too narrow.", "By the formula's charges, its Ir has four 5d electrons, and in an octahedron spin–orbit coupling usually leaves such an ion with no moment (J = 0). So the real crystal may well have no moments on Ir, and no order of them. In our tests K₂OsBr₆ and Ba₂YIrO₆ kept their moments even with the coupling, though both are really non-magnetic (Warzanowski et al., doi:10.1103/PhysRevB.108.125120, 2023; and Hammerath et al., arXiv:1707.06027, 2017)."]}, "run_times": {"this_property": ["Our DFT code, r²SCAN single point with Bader charges (40 atoms, 90 k-points, spin-polarised): 71 s on 16 vCPUs (AMD EPYC)."]}}